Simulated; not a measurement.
{"formula": "C15H19BBr2Fe", "space_group": "P-1", "property": "orbital make-up of the electronic states", "method": {"name": "r²SCAN+rVV10, with Löwdin's projections of the states", "program": "our DFT code", "known_error": "In our tests on 61 crystals, our DFT code and VASP agreed within 0.05 eV on a centre and 1 point on a share nine times in ten, but another choice of orbitals often changes a share by 10 to 60% of itself, and typically moves a centre by 0.1 eV, or by 0.3 for an early metal's d and 0.7 for a metal's p."}, "notes": ["Our DFT code projects the states on free atoms' orbitals, made orthogonal by Löwdin's method, and our own script averages over energy, so counts and shares are approximate.", "A shell's centre is the mean energy of the middle 80% of its filled states, over all its element's atoms, and its marks are the means around their 10% and 90% points. Its count includes its share of the bonds, so a formally empty shell has one too.", "Energies are from the valence-band top, and states are counted down to −12 eV, or −17 for B 2p, C 2p and Br 4p. A shell may have gaps between its marks, so its centre is a mean and needn't be a level. Weight in a distant band can pull a mark far out, and the centre too.", "The shares of the highest filled and the lowest empty state are means over any states that are degenerate with them. Those within 0.3 eV can differ, since a flatter band nearby can outweigh that state.", "The rest of the states lies in shells that aren't named, such as most elements' outer s, or in no orbital, as between the atoms. Most metals' empty p shells aren't projected on, so their neighbours' counts and shares take in part of that weight.", "These states are calculated without spin–orbit coupling, which would split Br 4p.", "The remaining notes are on the crystal's structure and ground state.", "In a crystal of molecules, the gap in r²SCAN+rVV10 was typically 35 to 45% narrower than by G₀W₀ in our tests."], "structure": {"cell": {"a": 7.046, "b": 8.55, "c": 12.838, "alpha": 94.2, "beta": 91.65, "gamma": 106.12}, "sites": [["Fe", "2i", 0.0999, 0.1239, 0.2643], ["B", "2i", 0.1393, 0.6341, 0.7472], ["C", "2i", 0.0927, 0.0242, 0.6453], ["C", "2i", 0.0993, 0.8601, 0.6276], ["C", "2i", 0.1424, 0.0759, 0.7535], ["C", "2i", 0.1555, 0.8071, 0.7255], ["C", "2i", 0.179, 0.9434, 0.803], ["C", "2i", 0.2696, 0.2533, 0.0495], ["C", "2i", 0.2719, 0.8981, 0.1101], ["C", "2i", 0.3038, 0.2065, 0.1566], ["C", "2i", 0.3064, 0.0474, 0.1837], ["C", "2i", 0.3497, 0.0571, 0.2941], ["C", "2i", 0.3492, 0.3153, 0.2504], ["C", "2i", 0.3683, 0.9196, 0.3546], ["C", "2i", 0.3752, 0.2224, 0.3354], ["C", "2i", 0.374, 0.4947, 0.2569], ["C", "2i", 0.42, 0.2838, 0.4475], ["H", "2i", 0.0496, 0.0962, 0.5882], ["H", "2i", 0.065, 0.7844, 0.5545], ["H", "2i", 0.1444, 0.1937, 0.7912], ["H", "2i", 0.1583, 0.8922, 0.0492], ["H", "2i", 0.1793, 0.149, -0.0006], ["H", "2i", 0.2183, 0.9421, 0.8847], ["H", "2i", 0.1931, 0.3481, 0.0516], ["H", "2i", 0.2239, 0.7869, 0.1506], ["H", "2i", 0.2612, 0.8048, 0.3255], ["H", "2i", 0.2776, 0.5267, 0.199], ["H", "2i", 0.3455, 0.9423, 0.4374], ["H", "2i", 0.3417, 0.5403, 0.3341], ["H", "2i", 0.368, 0.3908, 0.4663], ["H", "2i", 0.35, 0.1907, 0.4989], ["H", "2i", 0.4074, 0.8947, 0.0713], ["H", "2i", 0.4095, 0.3003, 0.012], ["H", "2i", 0.4204, 0.6817, 0.5333], ["H", "2i", 0.4734, 0.4393, 0.7576], ["H", "2i", 0.516, 0.9029, 0.3482], ["Br", "2i", 0.0891, 0.4616, 0.6352], ["Br", "2i", 0.1699, 0.5698, 0.8865]], "relaxed_in": "r²SCAN+rVV10", "starting_structure": "a measured one from the Crystallography Open Database"}, "values": {"filled_shells": {"Fe 3d": {"electrons_per_atom": 6.7, "centre_eV": -0.57, "lower_mark_eV": -3.7, "upper_mark_eV": 0.0}, "B 2p": {"electrons_per_atom": 2.1, "centre_eV": null, "lower_mark_eV": null, "upper_mark_eV": -3.1}, "C 2p": {"electrons_per_atom": 3.2, "centre_eV": null, "lower_mark_eV": null, "upper_mark_eV": -2.2}, "H 1s": {"electrons_per_atom": 0.7, "centre_eV": -5.93, "lower_mark_eV": -9.9, "upper_mark_eV": -3.6}, "Br 4p": {"electrons_per_atom": 5.2, "centre_eV": -3.5, "lower_mark_eV": -6.4, "upper_mark_eV": -2.3}}, "shares_within_0.3_eV_of_the_valence_band_top_percent": {"Fe 3d": 80, "C 2p": 15, "H 1s": 2, "B 2p": 1, "Br 4p": 1, "the rest": 2}, "shares_within_0.3_eV_of_the_conduction_band_bottom_percent": {"B 2p": 42, "Fe 3d": 22, "C 2p": 20, "Br 4p": 10, "H 1s": 1, "the rest": 5}, "shares_of_the_highest_filled_state_percent": {"Fe 3d": 81, "C 2p": 15, "H 1s": 2, "the rest": 1}, "shares_of_the_lowest_empty_state_percent": {"B 2p": 42, "Fe 3d": 25, "C 2p": 17, "Br 4p": 10, "H 1s": 2, "the rest": 5}}, "ground_state": {"method": "r²SCAN+rVV10", "program": "our DFT code", "energy_above_hull_meV_per_atom": 105, "magnetic_order": "none"}, "notes_on_the_results": {"notes": ["Part of B 2p lies far down, among the s bands, which pull its lower mark down to −16.0 eV, and can pull its centre too, which comes out at −6.98 eV, so neither is given as a value.", "Part of C 2p lies far down, among the s bands, which pull its lower mark down to −11.0 eV, and can pull its centre too, which comes out at −5.68 eV, so neither is given as a value.", "The remaining notes are on the crystal's structure and ground state.", "Its volume ends 6% smaller than in the measured structure from which it began. The calculation leaves out thermal and zero-point expansion."]}, "run_times": {"this_property": ["Our DFT code, r²SCAN+rVV10 single point with density of states (76 atoms, 36 k-points, 280-point k-mesh for the density of states): 4.7 min on 16 vCPUs (Intel Xeon)."]}}